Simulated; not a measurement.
{"material": "amorphous As₁₅Ge₁₀Se₇₅", "family": "selector and phase-change alloys", "design": {"base": "Se", "second": "Ge", "second_percent": 10, "third": "As", "third_percent": 15, "fourth": null, "fourth_percent": 0}, "nominal_atomic_percent": {"As": 15.0, "Ge": 10.0, "Se": 75.0}, "method": "One cell of this glass, which learned potentials quenched from the melt and DFT then relaxed. One cell's values scatter about the glass's. The melts were cooled under a load, which was chosen to bring six trial glasses near their measured densities. So fast a quench leaves more disorder than a real glass has, and the composition may really crystallise or unmix. VASP then calculated the cells in r²SCAN+rVV10 at one k-point, without spin. A cell counts as relaxed if no force is over 0.15 eV/Å. A learned potential proposes how the ions follow a strain or a field, and directions in which it slides are pinned. That can leave one cell's modulus a fifth too high. The moduli are Voigt's averages, an upper bound. Neighbours are counted within 0.4 Å of the sum of their covalent radii but not across four-membered rings, and their means are over the atoms. The mean bond length averages each kind of bond's median. The formation energy is from the elements' crystals and molecules, whose runs had their own cutoff and k-meshes, with no correction. The electrons' responses are plain r²SCAN's. The spectrum is of independent electrons on a finer mesh, with the empty bands raised by HSE06's shift. Tauc's line is fitted where α is 100,000 to 400,000 per cm. The index is at 1550 nm, from that spectrum alone. The index leaves out the defects' absorption, below the Tauc gap or under 0.25 eV in r²SCAN. A nearly gapless cell's index can be a fifth from the others'.", "check_against_measurements": {"summary": "Against measurements on chalcogenide films and glasses, this method's mean error, and its root-mean-square error in a change, were: density 3% low and 4% (32 cases, and 1 with no value); Young's modulus 14% low and 20% (32 cases); index 7% high and 11% (18 cases); dielectric constant κ 4% high and 24% (8 cases, and 2 with no value); Tauc gap 22% low and 29% (27 cases). Over amorphous materials of all sorts, they were 1% high and 2% for 50 bond lengths, and 1% high and 13% for 53 coordination numbers. Between like materials the Tauc gap did no better than predicting no change. There were too few cases to judge dielectric constant κ. No formation energy or thermal conductivity was compared.", "properties": {"density": {"bar": "met", "least_change_taken_as_resolved": "10%"}, "Young's modulus": {"bar": "missed, with an error in a change of 20%, against a bar of 13% and 44% for predicting no change", "least_change_taken_as_resolved": "22%"}, "refractive index": {"bar": "missed, with an error in a change of 11%, against a bar of 3.5% and 22% for predicting no change", "least_change_taken_as_resolved": "13%"}, "mean bond length": {"bar": "missed, with an error in a change of 2.7% among films, against a bar of 2% and 22% for predicting no change", "least_change_taken_as_resolved": "4%"}, "mean coordination number": {"bar": "missed, with an error in a change of 13% (15% among films), against a bar of 10% and 69% for predicting no change", "least_change_taken_as_resolved": "17%"}}, "failed": {"Tauc gap, between like materials": "an error in a change of 29%, against a bar of 9% and 24% for predicting no change"}}, "atoms_in_the_cell": {"As": 16, "Ge": 10, "Se": 77}, "density_g_per_cm3": 4.237, "youngs_modulus_gpa": 13.318, "mean_coordination": 2.35, "mean_bond_length_angstrom": 2.397, "formation_energy_ev_per_atom": -0.043, "static_dielectric_constant": 9.08, "refractive_index": 2.617, "tauc_gap_ev": 1.672, "bulk_modulus_gpa": 10.418, "shear_modulus_gpa": 5.174, "electronic_dielectric_constant": 6.777, "hse06_gap_between_levels_at_gamma_ev": 1.896, "failures": [], "structure_from_the_learned_potential": {"cubic_cell_side_angstrom": 14.619, "positions_angstrom": {"As": [[5.412, 12.45, 10.028], [7.156, 2.656, 0.054], [7.025, 11.411, 11.65], [8.012, 5.152, 5.087], [7.007, 0.907, 10.719], [4.298, 3.416, 1.46], [12.593, 6.846, 6.083], [5.939, 14.347, 1.604], [4.076, 10.364, 1.162], [13.704, 1.118, 5.935], [2.556, 4.37, 11.112], [14.131, 7.783, 3.49], [3.331, 2.571, 5.377], [12.553, 12.173, 13.822], [1.394, 12.574, 10.515], [9.464, 5.792, 7.83]], "Ge": [[11.464, 1.631, 3.111], [11.616, 9.374, 12.609], [2.123, 7.504, 7.486], [10.046, 6.733, 10.73], [0.536, 10.74, 2.112], [2.885, 14.434, 3.83], [7.896, 11.471, 2.71], [7.649, 8.406, 4.17], [3.166, 10.908, 8.346], [0.694, 4.238, 7.077]], "Se": [[5.618, 4.468, 14.329], [6.673, 3.434, 6.087], [4.462, 0.42, 5.497], [8.518, 10.311, 10.115], [13.515, 8.985, 5.513], [8.385, 3.253, 12.719], [5.773, 9.344, 11.739], [3.634, 13.596, 1.714], [13.162, 3.176, 2.43], [0.051, 7.501, 8.662], [9.154, 14.585, 11.232], [9.623, 3.073, 2.817], [9.868, 9.25, 4.34], [2.238, 10.295, 10.438], [2.47, 9.538, 2.775], [10.567, 7.808, 7.003], [7.862, 1.444, 2.737], [1.693, 12.739, 5.014], [6.854, 14.006, 8.865], [12.367, 13.891, 12.083], [9.274, 6.838, 12.995], [6.881, 5.069, 2.91], [13.172, 0.279, 8.153], [7.838, 0.023, 4.637], [8.34, 2.401, 7.426], [2.151, 3.794, 0.494], [2.437, 9.619, 6.463], [13.237, 3.47, 6.237], [13.481, 2.619, 11.016], [4.215, 4.877, 9.39], [1.079, 12.177, 0.272], [5.515, 10.822, 8.265], [9.904, 12.76, 7.662], [3.092, 6.384, 12.265], [2.597, 10.702, 13.875], [2.385, 13.175, 8.385], [1.992, 2.278, 7.395], [9.582, 9.941, 2.059], [4.024, 2.689, 12.168], [8.071, 6.925, 9.428], [13.576, 2.119, 0.338], [13.887, 0.012, 1.322], [12.223, 6.349, 3.699], [12.809, 4.312, 12.551], [11.588, 8.496, 10.424], [9.971, 1.549, 12.859], [11.366, 0.924, 5.366], [7.067, 12.406, 0.709], [7.686, 2.965, 9.591], [4.018, 5.261, 2.991], [4.065, 7.138, 8.829], [13.342, 9.266, 1.714], [3.379, 0.943, 10.67], [13.742, 10.34, 12.743], [6.472, 8.49, 13.848], [14.372, 12.202, 3.846], [6.744, 7.071, 5.88], [14.038, 6.356, 12.177], [14.299, 0.734, 12.139], [11.625, 14.216, 1.8], [10.238, 11.849, 9.789], [4.512, 8.118, 0.433], [1.825, 1.919, 3.588], [6.213, 10.283, 3.925], [0.307, 5.242, 9.222], [11.162, 7.587, 14.14], [7.882, 7.062, 2.156], [1.795, 5.893, 5.729], [10.349, 11.312, 13.201], [11.685, 11.817, 6.497], [5.831, 0.716, 14.037], [13.556, 12.645, 7.734], [2.936, 13.689, 12.105], [11.0, 4.94, 9.506], [1.17, 6.679, 13.633], [9.263, 12.906, 4.04], [1.595, 5.057, 2.435]]}}, "structure_relaxed_by_dft": {"cubic_cell_side_angstrom": 14.639, "positions_angstrom": {"As": [[5.458, 12.633, 9.718], [7.404, 2.906, 14.42], [7.019, 11.824, 11.535], [7.956, 5.346, 5.228], [7.265, 0.862, 10.407], [4.715, 3.475, 1.799], [12.288, 6.915, 6.323], [6.146, 14.58, 1.301], [3.999, 10.125, 1.226], [13.493, 1.09, 6.288], [2.443, 4.056, 11.453], [13.785, 7.862, 3.55], [2.232, 2.373, 4.743], [12.844, 12.387, 13.855], [1.35, 12.548, 10.144], [9.25, 6.03, 8.136]], "Ge": [[11.513, 1.784, 3.395], [11.748, 9.517, 12.86], [2.068, 7.249, 7.581], [10.184, 6.747, 11.072], [0.636, 10.531, 2.108], [3.14, 14.257, 3.42], [7.65, 11.612, 2.777], [7.588, 8.581, 4.346], [3.238, 10.717, 8.172], [0.494, 4.142, 7.235]], "Se": [[5.525, 4.381, 14.257], [6.546, 3.579, 6.004], [4.34, 1.159, 4.768], [8.573, 10.479, 10.283], [13.62, 8.834, 5.759], [8.319, 3.506, 12.275], [5.698, 9.838, 11.827], [3.733, 14.633, 1.101], [13.49, 3.136, 3.328], [0.011, 7.406, 8.791], [9.533, 0.158, 10.977], [9.76, 3.374, 3.209], [9.75, 9.542, 4.584], [2.13, 10.241, 10.217], [2.161, 8.722, 2.057], [10.369, 8.07, 7.29], [8.1, 1.791, 2.634], [3.076, 11.982, 4.249], [7.026, 14.063, 8.509], [12.785, 13.719, 11.828], [9.858, 6.343, 13.401], [7.038, 5.303, 2.972], [13.043, 14.496, 8.356], [7.739, 0.389, 4.528], [8.255, 2.391, 7.099], [2.401, 2.99, 1.391], [2.727, 9.217, 6.396], [12.92, 3.435, 6.658], [13.556, 2.396, 10.682], [4.19, 4.743, 9.92], [1.339, 12.195, 0.516], [5.603, 10.747, 8.23], [9.901, 12.652, 7.52], [2.679, 5.976, 12.891], [2.837, 10.908, 13.871], [2.407, 12.949, 7.973], [1.82, 2.17, 7.177], [9.463, 10.142, 2.268], [4.122, 2.409, 12.171], [8.067, 6.99, 10.0], [13.626, 3.005, 0.942], [13.494, 0.699, 0.699], [11.814, 6.573, 3.929], [12.57, 3.922, 12.26], [11.577, 8.623, 10.698], [10.034, 1.917, 12.538], [11.28, 0.62, 5.439], [6.673, 12.29, 0.722], [7.806, 2.974, 9.33], [4.077, 5.48, 2.942], [3.897, 6.932, 9.095], [13.031, 9.767, 2.167], [3.527, 0.845, 10.488], [13.942, 10.34, 13.102], [6.776, 8.958, 13.771], [0.752, 11.738, 4.175], [6.624, 7.243, 6.016], [13.694, 5.989, 12.275], [14.599, 0.644, 11.813], [11.28, 0.391, 1.445], [10.266, 12.009, 9.76], [4.897, 8.127, 0.212], [0.997, 0.474, 3.799], [6.058, 10.377, 4.053], [0.254, 5.15, 9.412], [11.344, 7.836, 14.497], [8.035, 7.346, 2.317], [1.567, 5.727, 5.795], [10.613, 11.585, 13.278], [11.6, 11.504, 6.458], [6.58, 0.703, 13.728], [13.668, 12.511, 7.368], [2.955, 13.555, 11.786], [10.983, 5.086, 9.559], [0.623, 5.928, 14.034], [9.009, 13.138, 4.01], [1.755, 5.138, 2.197]]}}, "run_times": ["melt and quench on a learned NEP in LAMMPS, and an anneal on PET-MAD-S 1.6, 6 runs (97 to 103 atoms): 620 to 705 s each on 4 vCPUs (Intel Xeon).", "r²SCAN+rVV10 relaxation in VASP, 6 runs (97 to 103 atoms): 350 to 1,711 s each on 16 vCPUs (AMD EPYC, Intel Xeon).", "r²SCAN response to a field in VASP, 4 runs (97 to 103 atoms): 839 to 1,569 s each on 16 vCPUs (AMD EPYC, Intel Xeon).", "r²SCAN+rVV10 force constants in VASP, 4 runs (97 to 103 atoms): 381 to 1,048 s each on 16 vCPUs (AMD EPYC, Intel Xeon).", "r²SCAN+rVV10 elastic constants in VASP, 6 runs (97 to 103 atoms): 562 to 1,424 s each on 16 vCPUs (AMD EPYC, Intel Xeon).", "HSE06 levels in VASP, 4 runs (97 to 103 atoms): 119 to 260 s each on 16 vCPUs (AMD EPYC).", "r²SCAN optical spectrum in VASP, 4 runs (97 to 103 atoms): 343 to 481 s each on 16 vCPUs (AMD EPYC)."]}